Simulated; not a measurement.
{"formula": "Zn2Si2As3P", "space_group": "C2", "property": "point defect", "of": {"defect": "C on P's site"}, "method": {"name": "r²SCAN supercell at one k-point, searched from several starting structures in PBEsol, corrected for its size, and set against HSE06's band edges", "program": "VASP 6.6.1, with our DFT code for the band edges and the permittivity, and pydefect 0.10.1 for the correction", "known_error": "Twenty-four acceptors' levels were 0.26 eV from measured ones on average, and mostly too deep; formation energies were 0.5 eV off for Schottky and Frenkel pairs, nearly all in halides, and a like calculation of neutral oxygen vacancies was 0.8 eV off."}, "notes": ["Charges from +1 to −1 were calculated, in a supercell of 48 atoms whose images lie 10.3 Å apart. There, at one mean-value k-point, away from Γ, VASP relaxed eight defect structures with PBEsol, and then, with r²SCAN, the best at each charge that the defect held. A relaxation stops, often at its first step in the second functional, once it is predicted to gain under 4 meV more in the first or 8 meV in the second, and that gain is counted. One that runs out of steps may have up to 50 meV left. The size correction (after Kumagai and Oba) uses a static permittivity of 12.2 to 12.3 by axis.", "Only the nearest neighbours are listed, so longer bonds may be left out.", "The remaining notes are on the crystal's structure and ground state.", "The gap in r²SCAN is typically 20 to 30% too narrow, by our tests."], "caution": "Some of these results are doubtful; see the notes after them.", "values": {"host_band_gap_eV": 1.79, "stable_charges": [0, -1], "transition_levels": [{"charges": "0/-1", "above_valence_band_eV": 0.03, "below_conduction_band_eV": 1.76, "kind": "shallow acceptor"}], "formation_energy_with_fermi_level_at_valence_band_top_eV": {"0": 2.3, "-1": 2.33}, "formation_energy_with_fermi_level_in_mid_gap_eV": 1.43, "growth_for_these_energies": {"favours_the_defect": "most", "chemical_potentials_from_elements_at_0_K_eV": {"C": -0.15, "P": -0.48}, "in_equilibrium_with": ["solid ZnSiAs₂ from the Materials Project", "solid Zn₃As₂ from the Materials Project", "solid ZnAs₂ from the Materials Project", "solid SiC from the Materials Project"]}}, "structure": {"cell": {"a": 12.112, "b": 5.557, "c": 5.537, "beta": 116.85}, "sites": [["Zn", "4c", 0.1212, 0, 0.8621], ["Si", "4c", 0.1232, 0.514, 0.3786], ["As", "2a", 0, 0.2726, 0], ["As", "4c", 0.2499, 0.7599, 0.2611], ["P", "2b", 0, 0.74, 0.5]], "relaxed_in": "r²SCAN", "starting_structure": "a calculated one from the Materials Project"}, "ground_state": {"method": "r²SCAN", "program": "our DFT code", "energy_above_hull_meV_per_atom": 4, "magnetic_order": "none"}, "notes_on_the_results": {"notes": ["Aligned by the mean electrostatic potential, HSE06's valence-band top lies 0.24 eV below r²SCAN's, and its conduction-band bottom 0.12 eV above r²SCAN's, whose gap is 1.43 eV with the supercell's settings. Unless it is said below, a deep level stays put while those edges move, so its depth changes by that edge's shift.", "The level (0/−1) is shallow: no deeper state of its hole was found by a search that began in PBEsol, and a hydrogen-like model with a calculated band mass of 0.3 free-electron masses binds it by roughly 0.028 eV.", "At a charge of −1, it has 2 Si at 1.86 Å and 2 Zn at 2.08 Å, where P had 2 Si at 2.27 Å and 2 Zn at 2.37 Å.", "These energies put the crystal 4 meV per atom above its competing phases of other formulas, which is within the functional's error, so it is taken as level with them, which narrows the chemical potentials' range or fixes them.", "With the Fermi level at the valence-band top, the formation energy is 7.38 eV at a charge of +1. By these runs that charge is never stable, and in a larger cell the defect may not keep it."]}, "run_times": {"this_property": ["Our DFT code, r²SCAN single point (8 atoms, 60 k-points): 9 s on 4 vCPUs (AMD EPYC).", "Our DFT code, HSE06 single point with band energies (8 atoms, 5×5×5 k-mesh, bands at 3 k-points): 1.8 min on 16 vCPUs (AMD EPYC).", "Our DFT code, r²SCAN single point with band energies (8 atoms, 135 k-points, bands at 4 k-points): 13 s on 4 vCPUs (AMD EPYC).", "Our DFT code, r²SCAN DFPT Γ-point phonons, permittivity and Born charges with their ground state (8 atoms, 128 k-points, 9×9×9 k-mesh for the density and further k-points of its own for the field's response): 88 s on 16 vCPUs (AMD EPYC).", "pydefect, finite-size charge corrections, 7 runs: 2 s each on 4 vCPUs (Intel Xeon), summing to 14 s.", "Its runs, timed or not, include those on the perfect crystal, and any on an element, but not those behind its hull of competing phases."]}}